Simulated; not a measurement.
{"formula": "TbPO4", "space_group": "I4_1/amd", "property": "the elastic constants, and the bulk, shear and Young's moduli, in a hybrid", "method": {"name": "small strains in a hybrid, starting from the crystal as relaxed in r²SCAN0", "program": "dft", "run_in": "r²SCAN0", "as_run": ["The DFT code strained the relaxed crystal in r²SCAN0. Its stresses are corrected for a coarse k-mesh by runs of r²SCAN."], "in_general": "The crystal is strained slightly along each independent direction, in the hybrid that relaxed it and its own magnetic order. Each cell's atoms are relaxed on a coarse k-mesh, and r²SCAN's change of stress on a fine one corrects for that, except in a magnetic or correlated insulator, or where a strain nearly closes r²SCAN's gap. The moduli are Hill's means at 0 K. The DFT code relaxes the crystal and each strained cell's atoms, and gives the stresses. Our own scripts combine them and fit the constants.", "caveats": ["Our PAW files hold the 4f electrons of Tb in the core, as those of a trivalent ion, so its 4f moments and levels are left out unless a method treats that shell by name."]}, "notes": ["The DFT code strained the relaxed crystal in r²SCAN0. Its stresses are corrected for a coarse k-mesh by runs of r²SCAN."], "caution": "Some of these results are doubtful; see the notes after them.", "structure": {"origin_choice": 2, "cell": {"a": 6.894, "c": 6.019}, "sites": [["Tb", "4a", 0, 0.75, 0.125], ["P", "4b", 0, 0.25, 0.375], ["O", "16h", 0, 0.0761, 0.217]], "relaxed_in": "r²SCAN0", "starting_structure": "a measured one from the Crystallography Open Database"}, "values": {"bulk_modulus_in_GPa": 161, "shear_modulus_in_GPa": 67, "Young's_modulus_in_GPa": 177}, "notes_on_the_results": {"notes": ["Elastic constants in GPa (atoms relaxed under strains of about 1%, x along a and y in the plane of a and b): C₁₁ = 301, C₁₂ = 31.8, C₁₃ = 105, C₃₃ = 400, C₄₄ = 78.4, C₆₆ = 16.5.", "A polycrystal, by Hill's mean: bulk modulus 161 GPa, shear modulus 67.1 GPa, Young's modulus 177 GPa, Poisson's ratio 0.32. The crystal is so anisotropic that the mean is only a rough guide, since Reuss's and Voigt's bounds put the shear modulus between 48.8 and 85.4 GPa.", "Held at the hybrid's lattice and not its own, and with its atoms relaxed, r²SCAN gives a bulk modulus of 165 GPa and a shear modulus of 65.6 GPa."]}, "run_times": {"this_calculation": ["r²SCAN relaxation in a fixed cell for the elastic constants, 3 runs (12 atoms, 5×5×5 k-mesh): from 15 s (4 steps) to 24 s (5 steps) on 4 vCPUs (AMD EPYC), summing to 62 s.", "r²SCAN relaxation in a fixed cell for the elastic constants, 2 runs (12 atoms, 5×5×5 k-mesh, 6 steps): 11 to 12 s each on 16 vCPUs (AMD EPYC).", "r²SCAN0 relaxation in a fixed cell for the elastic constants, 4 runs (12 atoms, 3×3×3 k-mesh): from 39 s (3 steps) to 93 s (6 steps) on 16 vCPUs, summing to 4.3 min.", "r²SCAN single point for the elastic constants, 8 runs (12 atoms): from 2 s (3×3×3 k-mesh) to 11 s (5×5×5 k-mesh) on 4 vCPUs, summing to 40 s.", "Together these used 82 vCPU-minutes."]}}